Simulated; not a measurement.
{"formula": "PdH2I4", "space_group": "P-1", "property": "refractive index and optical absorption", "method": {"name": "r²SCAN+rVV10 by independent particles, moved to HSE06's gap, without excitons, local fields, phonons or spin–orbit coupling", "program": "dft", "known_error": "In our tests on 54 crystals with direct gaps over 1.2 eV, it missed the refractive index measured below the gap by 3% on average, while Abbe numbers were about a quarter too high, and absorption near the edge was often only half the measured."}, "notes": ["Local fields would lower the index and the absorption most for light polarised perpendicular to its chains. If p, d or f levels of I form a band edge, spin–orbit coupling mixes them, which can brighten a weak or forbidden transition, though not one that parity forbids, and can shrink the spread between polarisations.", "The onsets share the error of HSE06's gap. In our tests on nine compounds of Pd, Pt or Ir without moments, none an oxide, fluoride or chloride, HSE06 missed the measured gap by 0.3 eV on average, either way.", "Coordinates of k are in the reciprocal axes of the conventional cell."], "caution": "Some of these results are doubtful; see the notes after them.", "values": {"refractive_index_at_long_wavelengths": 2.26, "electronic_permittivity": 5.11, "refractive_index_at_589_nm": 2.64, "refractive_index_at_589_nm_by_polarisation": {"at 35° from b": 2.14, "at 36° from c": 2.72, "at 12° from a": 3.01}, "birefringence_at_long_wavelengths": 0.538, "birefringence_at_589_nm": 0.865, "abbe_number": null, "onset_of_direct_absorption_at_1_per_μm_eV": 2.09, "onset_above_band_gap_eV": 0.39, "onset_of_direct_absorption_at_10_per_μm_eV": 2.58, "direct_absorption_at_589_nm_per_μm": 1.3, "efficiency_of_an_ideal_solar_cell_0.5_μm_thick_by_direct_absorption_percent": 14.8}, "structure": {"cell": {"a": 3.947, "b": 4.528, "c": 13.68, "alpha": 95.37, "beta": 95.48, "gamma": 118.22}, "sites": [["Pd", "1a", 0, 0, 0], ["H", "2i", 0.416, 0.8766, 0.3013], ["I", "2i", 0.5181, 0.6559, 0.3738], ["I", "2i", 0.3368, 0.7723, 0.8793]], "relaxed_in": "r²SCAN+rVV10", "starting_structure": "a calculated one from the Alexandria database"}, "ground_state": {"method": "r²SCAN+rVV10", "program": "dft", "energy_above_hull_meV_per_atom": 60, "magnetic_order": "none"}, "notes_on_the_results": {"notes": ["Every transition is moved up by 0.86 eV, which makes the least direct gap 2.04 eV, as in HSE06. The band gap in HSE06 is 1.70 eV, and without phonons nothing is absorbed between the two.", "The transition across r²SCAN+rVV10's least direct gap, at a point near k = (0.19, −0.11, 0.43), is weak: its Kane energy 2|p|²/m is 0.04 eV, as a mean over polarisations. No transition at that point up to 3.0 eV higher has a mean Kane energy of 1 eV.", "Some polarisation reaches 1 per μm at 2.05 eV, and at 2.42 eV all of them do, a spread of 0.37 eV. The first polarisation lies at 50° from b and the last at 17° from b, 34° apart.", "Up to 9 eV, the mean ε₂, smoothed by 0.1 eV, has peaks of 6.6 at 2.9 eV, 2.0 at 4.8 eV and 3.2 at 5.8 eV.", "Light of 589 nm lies above the direct gap, so the index there is the real part of a complex one, which we haven't tested and which can change fast with the wavelength. The mean index rises by 0.7446 from 656 to 486 nm, for an Abbe number of 2.2, which doesn't count, since the crystal absorbs at or near those wavelengths.", "Sunlight (AM1.5G) offers 22.5 mA/cm² above the band gap of 1.70 eV, of which a film 500 nm thick on a mirror, with no reflection at its front, absorbs 11.7 by direct transitions. With only the radiative loss of a perfect absorber with that gap, a film's efficiency would be 14.8%. With so indirect a gap a real film also absorbs with a phonon's help, as silicon does, and could be far more efficient.", "Spin–orbit coupling, which is left out, narrows the least direct gap by 0.08 eV, and may move the onsets by as much.", "The remaining notes are on the crystal's structure and ground state.", "The crystal's relaxation moved far from the starting structure.", "In our tests on compounds of Rh, Ir, Pd, Pt or Au with oxygen or a halogen, so narrow a gap in r²SCAN+rVV10 was typically 45 to 65% narrower than HSE06's, which may itself be too wide."]}, "run_times": {"this_property": ["HSE06 single point with band energies (7 atoms, 72 k-points, bands at 9 k-points): 29 s on 16 vCPUs (Intel Xeon).", "r²SCAN+rVV10 single point with independent-particle optics (7 atoms, 180 k-points, 87 bands, k·p interpolation between the k-points): 16 s on 16 vCPUs (AMD EPYC).", "r²SCAN+rVV10 single point with independent-particle optics (7 atoms, 180 k-points, 1 k-point for the optics, 17 empty bands): 21 s on 16 vCPUs (Intel Xeon).", "Together these used 18 vCPU-minutes."]}}